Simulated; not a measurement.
{"series": "Exchange of Cp in NiCp2 with a co-reactant, in the gas", "what_changes": "the co-reactant", "about": "These values are gathered from the members' own records, and the series may have further members that aren't given here. A pair of members is compared in the methods that have both. The methods disagree on it if two put it in opposite orders, each by more than any stated margin, and it's otherwise too close to tell if one is within that margin. Signs are counted likewise. A percentage is null where the mean size is within the margin. Agreement between methods doesn't show that they're right.", "quantities": [{"quantity": "the reaction's enthalpy at 298 K, in kJ/mol", "methods_and_checks": ["Single points, in Gaussian bases, on PBE0-D3(BJ) structures, with shared vibrational and spin–orbit terms. CCSD(T) is in a triple-zeta basis, with MP2's correction to quadruple zeta. A member may never have been made. The check that follows covers only the members that are marked as within it. On 30 measured exchange enthalpies (nearly all the mean, per ligand, of replacing all of a centre's halides, methyls or hydrides with HF or water), ωB97M-V is off by a mean of 5 kJ/mol (11%), and passes the marks that were set beforehand."], "members": [{"member": "H2, which leaves H on the centre and gives H–Cp", "note": "ωB97M-V's reaction energy is 26 kJ/mol below CCSD(T)'s 172 (both electronic), so the main value is unsure. CCSD(T) is unsure for NiCpH, whose T1 diagnostic is 0.045. The DFT code warned of NiCpH in CCSD(T) (reference not lowest), so that method's value is less sure. Its own record has more doubts.", "ωB97M-V": 152.8, "PBE0-D3(BJ)": 151.1, "r²SCAN-D4": 168.1, "ωB97M(2)": 189.1, "CCSD(T)": 179.2}, {"member": "HF, which leaves F on the centre and gives H–Cp", "note": "ωB97M-V's reaction energy is 25 kJ/mol below CCSD(T)'s 82 (both electronic), so the main value is unsure. The DFT code warned of NiCpF in CCSD(T) (reference not lowest), so that method's value is less sure. Its own record has more doubts.", "ωB97M-V": 57.3, "PBE0-D3(BJ)": 61.0, "r²SCAN-D4": 66.4, "ωB97M(2)": 93.1, "CCSD(T)": 82.7}, {"member": "NH3, which leaves NH2 on the centre and gives H–Cp", "note": "CCSD(T) is unsure for NiCp(NH2), whose T1 diagnostic is 0.046. Its own record has more doubts.", "ωB97M-V": 122.7, "PBE0-D3(BJ)": 121.0, "r²SCAN-D4": 127.0, "ωB97M(2)": 149.0, "CCSD(T)": 142.8}, {"member": "H2O, which leaves OH on the centre and gives H–Cp", "note": "The DFT code warned of NiCp(OH) in CCSD(T) (reference not lowest), so that method's value is less sure. Its own record has more doubts.", "ωB97M-V": 95.0, "PBE0-D3(BJ)": 96.0, "r²SCAN-D4": 100.6, "ωB97M(2)": 124.8, "CCSD(T)": 114.3}], "agreement": {"margin": 4.0, "all methods": {"on_each_member's_sign": {"agree": 4, "disagree": 0}, "on_each_pair's_order": {"agree": 6, "disagree": 0}}, "PBE0-D3(BJ) against ωB97M-V": {"on_each_member's_sign": {"agree": 4, "disagree": 0}, "on_each_pair's_order": {"agree": 6, "disagree": 0}, "mean_difference": 0.325, "mean_absolute_difference_as_percent_of_the_mean_size": 1.9, "mean_absolute_difference_in_changes_between_members_as_percent_of_their_mean_size": 6.0}, "r²SCAN-D4 against ωB97M-V": {"on_each_member's_sign": {"agree": 4, "disagree": 0}, "on_each_pair's_order": {"agree": 6, "disagree": 0}, "mean_difference": 8.57, "mean_absolute_difference_as_percent_of_the_mean_size": 8.0, "mean_absolute_difference_in_changes_between_members_as_percent_of_their_mean_size": 11.6}, "ωB97M(2) against ωB97M-V": {"on_each_member's_sign": {"agree": 4, "disagree": 0}, "on_each_pair's_order": {"agree": 6, "disagree": 0}, "mean_difference": 32.0, "mean_absolute_difference_as_percent_of_the_mean_size": 30.0, "mean_absolute_difference_in_changes_between_members_as_percent_of_their_mean_size": 11.5}, "CCSD(T) against ωB97M-V": {"on_each_member's_sign": {"agree": 4, "disagree": 0}, "on_each_pair's_order": {"agree": 6, "disagree": 0}, "mean_difference": 22.8, "mean_absolute_difference_as_percent_of_the_mean_size": 21.3, "mean_absolute_difference_in_changes_between_members_as_percent_of_their_mean_size": 8.5}}}, {"quantity": "the saddle point's enthalpy over the separate reactants at 298 K, in kJ/mol", "methods_and_checks": ["Single points, in Gaussian bases, on PBE0-D3(BJ) structures, with shared vibrational and spin–orbit terms. CCSD(T) is in a triple-zeta basis, with MP2's correction to quadruple zeta. A member may never have been made. The check that follows covers only the members that are marked as within it. A check on 9 measured activation energies (of β-hydride elimination from alkyls of B, Al and Ga, and of the decay of SiH4, Si2H6 and GeH4) missed its marks, as only 5 gave a saddle in PBE0. With ωB97M-V added for such saddles, 9 of the same cases give one, and ωB97M-V is off by a mean of 10 kJ/mol (6.3%), and most on Si2H6, whose saddle lies under its products. Its changes between like molecules are 83% off, and too few are clear for a verdict. Any complex of the two reactants isn't calculated here. Where a Lewis acid meets a base such as NH3 or H2O, the barrier from their complex can be higher by 100 kJ/mol or more."], "members": [{"member": "H2, which leaves H on the centre and gives H–Cp", "note": "Oxidative addition followed by reductive elimination, a common path on a centre with d electrons to spare, wasn't searched. ωB97M-V's reaction energy is 26 kJ/mol below CCSD(T)'s 172 (both electronic), so the main value is unsure. The DFT code warned of the saddle in CCSD(T) (large singles), so that method's value is less sure. Its own record has more doubts.", "ωB97M-V": 162.5, "PBE0-D3(BJ)": 143.0, "r²SCAN-D4": 145.1, "ωB97M(2)": 189.9, "CCSD(T)": 184.1}, {"member": "HF, which leaves F on the centre and gives H–Cp", "note": "ωB97M-V's reaction energy is 25 kJ/mol below CCSD(T)'s 82 (both electronic), so the main value is unsure. The DFT code warned of the saddle in CCSD(T) (large singles), so that method's value is less sure. Its own record has more doubts.", "ωB97M-V": 65.5, "PBE0-D3(BJ)": 59.7, "r²SCAN-D4": 50.1, "ωB97M(2)": 103.3, "CCSD(T)": 99.2}, {"member": "NH3, which leaves NH2 on the centre and gives H–Cp", "note": "CCSD(T) is unsure for NiCp(NH2), whose T1 diagnostic is 0.046. The DFT code warned of the saddle in CCSD(T) (large singles), so that method's value is less sure.", "ωB97M-V": 137.2, "PBE0-D3(BJ)": 124.5, "r²SCAN-D4": 124.6, "ωB97M(2)": 168.4, "CCSD(T)": 161.3}, {"member": "H2O, which leaves OH on the centre and gives H–Cp", "note": "The DFT code warned of NiCp(OH) in CCSD(T) (reference not lowest), so that method's value is less sure. The DFT code warned of the saddle in CCSD(T) (reference not lowest), so that method's value is less sure.", "ωB97M-V": 104.8, "PBE0-D3(BJ)": 93.9, "r²SCAN-D4": 90.2, "ωB97M(2)": 137.1, "CCSD(T)": 127.8}], "agreement": {"margin": 4.0, "all methods": {"on_each_member's_sign": {"agree": 4, "disagree": 0}, "on_each_pair's_order": {"agree": 6, "disagree": 0}}, "PBE0-D3(BJ) against ωB97M-V": {"on_each_member's_sign": {"agree": 4, "disagree": 0}, "on_each_pair's_order": {"agree": 6, "disagree": 0}, "mean_difference": -12.2, "mean_absolute_difference_as_percent_of_the_mean_size": 10.4, "mean_absolute_difference_in_changes_between_members_as_percent_of_their_mean_size": 13.3}, "r²SCAN-D4 against ωB97M-V": {"on_each_member's_sign": {"agree": 4, "disagree": 0}, "on_each_pair's_order": {"agree": 6, "disagree": 0}, "mean_difference": -15.0, "mean_absolute_difference_as_percent_of_the_mean_size": 12.8, "mean_absolute_difference_in_changes_between_members_as_percent_of_their_mean_size": 4.7}, "ωB97M(2) against ωB97M-V": {"on_each_member's_sign": {"agree": 4, "disagree": 0}, "on_each_pair's_order": {"agree": 6, "disagree": 0}, "mean_difference": 32.2, "mean_absolute_difference_as_percent_of_the_mean_size": 27.4, "mean_absolute_difference_in_changes_between_members_as_percent_of_their_mean_size": 10.0}, "CCSD(T) against ωB97M-V": {"on_each_member's_sign": {"agree": 4, "disagree": 0}, "on_each_pair's_order": {"agree": 6, "disagree": 0}, "mean_difference": 25.6, "mean_absolute_difference_as_percent_of_the_mean_size": 21.8, "mean_absolute_difference_in_changes_between_members_as_percent_of_their_mean_size": 11.6}}}]}